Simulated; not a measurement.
{"title": "Selective deposition: a molecule's loss from a full layer of nPrCOOH [butanoic acid] on bare W(110), by H₂O [water]", "notation": "A star marks what is bound to the surface. Where an atom or a bond is called the face's, it may be the layer's.", "scope": "Only a few sorts of loss were searched, and “the by-product” is whatever leaves the layer. The co-reactant has to react within the layer. Any that splits elsewhere on the metal and diffuses in is left out. No other isomer of what leaves was searched.", "series": [{"series": "Selective deposition: a molecule's loss from a layer of nPrCOOH [butanoic acid] on each surface, by H₂O [water]", "what_changes": "the surface"}, {"series": "Selective deposition: a molecule's loss from a layer of each inhibitor on bare W(110), by H₂O [water]", "what_changes": "the inhibitor"}, {"series": "Selective deposition: a molecule's loss from a layer of nPrCOOH [butanoic acid] on bare W(110), by each co-reactant", "what_changes": "the co-reactant"}], "method": {"slab": "The slab was cut from the bulk crystal, with 4 atomic layers. The lowest 2 are held at the bulk's places. Its pattern was then repeated in a wider cell. It carries a layer of C₄H₇O and O from nPrCOOH, held by C–W and O–W bonds (nPrCOOH → C₄H₇O* + O* + ½ H₂), with 6 in the cell, or 4.0 per nm². Learned potentials proposed that packing, and it's full by our own criterion. For each sort of loss up to three molecules were tried, from the half that the potential finds better held (or the nearest pairs, for a disulfide), and the easiest is given. A weaker one may go sooner, and the last ones later. For this record DFT relaxed all but the 42 held atoms of the slab's 162 (W₈₄C₂₄H₄₂O₁₂), in a periodic cell of 12.94 by 12.94 Å at 118° (1.48 nm²) that is 27.5 Å high.", "dft": "Plane-wave PAW DFT, with a cutoff of 540 eV (around which the plane waves fade out), a 2×2 mesh of k-points shifted from Γ by 0.5 and 0.5 of a step, Gaussian smearing of 0.2 eV and a dipole correction. Each gas is one molecule in a box, at the same cutoff. Structures were converged on r²SCAN+rVV10's own forces, to 0.03 eV/Å unless a doubt says otherwise, by our optimiser, in which a learned potential only chooses the next point. Each energy is then a single point with a search for lower electronic states, magnetic ones included. The values in optB88-vdW, rev-vdW-DF2 and RPBE are such single points on r²SCAN+rVV10's structures, and not those methods' own minima or saddles. RPBE has no dispersion term, so can put a state that dispersion binds, as it does a large adsorbed molecule, far too high.", "search_for_poses": "The bound state is the lowest unreacted one that the searches for reactions met, so only places near the reacting sites were tried.", "search_for_reactions": "The sorts of reaction were chosen by rule, from the molecule's groups and the face's sites. Each was searched with the potential PET-MAD (PET-MAD-S 1.6, learned from r²SCAN without spin), with D3(BJ) added, from many docked starts at a few sites of each kind, by climbing from half-made bonds and by driving them. DFT followed the likeliest paths of the likeliest sorts, going by their tops and by how firmly their products are held. A product is its own path's, and a lower one may lie at another site. A saddle has a negative curvature in DFT, and was followed down on both sides. No barrier was searched for between the gas, the bound state and a path's own start. A lower path, or another reaction altogether, may exist.", "warnings": "The optimiser's points go through the program's interface for dynamics, which can warn of a trajectory's energy whenever the search jumps to an unrelated structure. A real change of electronic state at a given structure shows against its single point, and is then listed as a doubt.", "states": "All of these are r²SCAN+rVV10's, unless a key names another method. An atom's number is its place in the cell, and a bonded neighbour is any atom within about 1.3 times the sum of the covalent radii, which at a saddle can be a mere contact. Energies count from the surface before the step, with any arriving gas far away. An imaginary wavenumber is from DFT's curvature along a direction that the optimiser's model gave, so its size is a lower limit. Where a molecule has no bound empty level, its LUMO is a state of its box. A d band's centre is taken from 10 eV below the Fermi level to 5 eV above. The dipole is the whole cell's, and is positive where its positive end is on top. Lists of vibrations hold the other atoms still, and so can give a smaller imaginary one. Positions are those of the molecule and the atoms that hold it, with the vacuum along +z."}, "known_errors": ["This method's transition states missed our check against measurements: r²SCAN+rVV10 put 18 of 19, mostly of small molecules on silicon and metals, lower against the gas than experiments do, and was off by 0.38 eV on average (76% of their mean size, or 3.7 decades in a rate at 250 °C), and rev-vdW-DF2 by 0.30 eV (59%). A second check judged r²SCAN+rVV10's mean errors by pass marks that we fixed beforehand. Its measurements are mostly of small molecules, and its desorptions mostly of weakly bound ones, near 200 K. The 55 free-energy barriers to desorption from metals were 22% off, mostly too high, which passes, but is no better than guessing one value for all (rev-vdW-DF2 was 30% off, mostly too low, and misses). Without Au and Ag r²SCAN+rVV10's error is 32%, which would miss. The 31 on bare oxides and graphite were 18% off, which passes (rev-vdW-DF2 was 29% off, and misses). The 20 prefactors of desorption were 1.5 decades off, mostly too high, which only just passes, but is no better than guessing one value for all. The 16 free-energy barriers to a first reaction on metals were 26% off, mostly too low, which misses (rev-vdW-DF2 was 26% off, mostly too low, and misses). The 14 free-energy barriers to a layer's decomposition on metals were 51% off, mostly too high, which misses, and is no better than guessing one value for all (rev-vdW-DF2 was 50% off, and misses). The worst was four times too high, in a perfect layer that left its fragments no free site, and 3 more layers gave no value. The 10 chances that a precursor reacts at a collision were 4.2 decades off, too high in 8, which misses, and is no better than guessing one value for all (rev-vdW-DF2 was 4.0 decades off, too high in 8, and misses). About half of those references are our estimates from the dose that saturates a face, whereas the calculation is for its best site. The 12 chances that H₂ or CH₄ reacts at a collision with a metal were 1.6 decades off, too high in 12, which passes (rev-vdW-DF2 was 1.0 decades off, too high in 10, and passes). The 43 full layers' densities were 27% off, which misses. On metals the outcome was right for 42 of 43 molecules that react on heating, and 18 of 27 that leave whole, which misses. Another 5 of its slowest cases hadn't ended. No rate was checked for a precursor of Mo, Ru or Hf, on a native oxide, or for any precursor on a layer.", "Outside the rates, energies are electronic ones, extrapolated to no smearing, with no zero-point, thermal or entropy terms and no spin–orbit coupling. They hold for this slab and coverage, and the slab's size wasn't varied for this case.", "The layer is one small, perfect patch, and its neighbours' rearranging adds noise to every energy. A molecule beside a gap, a step or an earlier loss may go much sooner. One that has made further bonds to the face or to its neighbours, which this layer leaves out, may go much later.", "These are calculated steps on ideal slabs, and no forecast of whether or where a film grows, even where the methods agree. A rule that we built on such steps called 22 of 50 published cases of selective deposition rightly (44%), where always saying “no selectivity” gets 25."], "doubts": ["Some of these results are doubtful; see the notes after them."], "binding": {"value": {"quantity": "adsorption energy, which is negative where it binds. With its sign turned it's the barrier to desorption, if none lies in the way of adsorption", "eV": {"r²SCAN+rVV10": -0.54, "optB88-vdW": -0.45, "rev-vdW-DF2": -0.39, "RPBE": 0.29}, "agreement": "The slab's 3 methods with dispersion agree on the sign, and span 0.15 eV, or 28% of r²SCAN+rVV10's value. RPBE, without dispersion, has the opposite sign to r²SCAN+rVV10."}, "held_by": "1 bond between its O and the face's W and 2 hydrogen bonds between its H and the face's O", "shortest_distances_Å": {"its O to the face's W": 2.43, "its H to the face's O": 1.91}, "states": {"the surface alone": {"bonded_neighbours_Å": {"W68": "O110 2.02, O162 2.09, 10 W at 2.65 to 3.20", "O123": "W64 2.02, W69 2.05, W65 2.09"}, "bader_charges_e": {"W68": 0.7, "O123": -1.14}, "work_function_eV": 3.94, "d_band_centres_from_the_fermi_level_eV": {"W68": -0.46}, "dipole_e_Å": 0.92}, "the free molecule": {"bonded_neighbours_Å": {"O163": "H164 0.96, H165 0.96", "H165": "O163 0.96"}, "bader_charges_e": {"O163": -1.13, "H165": 0.57}, "homo_lumo_gap_eV": {"r²SCAN+rVV10": 7.22}}, "the bound molecule": {"bonded_neighbours_Å": {"W68": "O110 2.03, O162 2.11, O163 2.43, 10 W at 2.74 to 3.25", "O123": "W64 2.02, W69 2.09, W65 2.12", "O163": "H164 0.97, H165 0.98, W68 2.43", "H165": "O163 0.98"}, "bader_charges_e": {"W68": 0.82, "O123": -1.18, "O163": -1.19, "H165": 0.62, "sum over the atoms from the gas": 0.04}, "work_function_eV": 3.8, "dipole_e_Å": 1.03}}, "vibrations": {"method": "r²SCAN+rVV10, harmonic, with imaginary wavenumbers written as negative", "moving_atoms": "H2O3", "zero_point_energy_less_the_reactants_eV": 0.1, "wavenumbers_per_cm": [3695, 3536, 1581, 742, 606, 552, 533, 460, 401, 391, 380, 358, 207, 185, 162]}, "positions_Å": "W64 2.31 3.75 12.57; W65 2.13 6.44 12.74; W68 5.07 2.27 12.78; W69 4.82 4.99 12.64; O123 3.16 5.01 13.91; O163 4.69 3.07 15.04; H164 4.37 2.21 15.37; H165 3.93 3.69 15.06"}, "reactions": [{"sort": "the group's replacement by the co-reactant", "equation": "C₄H₇O* + H₂O → C₄H₈O + OH*", "reacting_bonds": {"where_the_path's_search_began": "at a W atom bonded to one C, two O and ten W, for the second molecule that was tried", "bonds_to_form": ["H164–C88"], "bonds_to_break": ["O163–H164"], "pairs_that_the_search_drew_together": ["O163–W72"], "bonds_free_to_break_or_stay": ["C88–W71", "C88–W72", "C88–W75", "O89–W72", "O89–W75", "O89–W76"]}, "outcome": "One saddle was found on the path.", "values": [{"quantity": "barrier, from the bound molecule to the highest saddle", "eV": {"r²SCAN+rVV10": 0.47, "optB88-vdW": 0.51, "rev-vdW-DF2": 0.44, "RPBE": 0.59}, "agreement": "The slab's 3 methods with dispersion span 0.07 eV, or 15% of r²SCAN+rVV10's value."}, {"quantity": "energy of the highest saddle, from the reactants apart", "eV": {"r²SCAN+rVV10": -0.07, "optB88-vdW": 0.06, "rev-vdW-DF2": 0.06, "RPBE": 0.88}, "agreement": "The slab's 3 methods with dispersion disagree on the sign, and span 0.13 eV, about a value near zero. RPBE, without dispersion, has the opposite sign to r²SCAN+rVV10."}, {"quantity": "reaction energy with all the products on the surface, from the reactants apart", "eV": {"r²SCAN+rVV10": -1.25, "optB88-vdW": -1.11, "rev-vdW-DF2": -1.06, "RPBE": -0.27}, "agreement": "The slab's 3 methods with dispersion agree on the sign, and span 0.19 eV, or 15% of r²SCAN+rVV10's value. RPBE, without dispersion, has the same sign as r²SCAN+rVV10."}, {"quantity": "reaction energy with the by-product in the gas, from the reactants apart", "eV": {"r²SCAN+rVV10": 0.81, "optB88-vdW": 0.79, "rev-vdW-DF2": 0.77, "RPBE": -0.11}, "agreement": "The slab's 3 methods with dispersion agree on the sign, and span 0.04 eV, or 5% of r²SCAN+rVV10's value. RPBE, without dispersion, has the opposite sign to r²SCAN+rVV10."}, {"quantity": "desorption energy of the by-product, which includes the surface's relaxation afterwards, with no barrier searched for", "eV": {"r²SCAN+rVV10": 2.07, "optB88-vdW": 1.9, "rev-vdW-DF2": 1.83, "RPBE": 0.16}, "agreement": "The slab's 3 methods with dispersion agree on the sign, and span 0.24 eV, or 12% of r²SCAN+rVV10's value. RPBE, without dispersion, has the same sign as r²SCAN+rVV10."}], "states": [{"state": "the path's start", "is": "a minimum", "energy_eV": -0.41, "lengths_Å": {"H164–C88": 3.05, "O163–H164": 0.98, "O163–W72": 2.95, "C88–W71": 2.16, "C88–W72": 2.65, "C88–W75": 2.18, "O89–W72": 2.16, "O89–W75": 2.32, "O89–W76": 2.12}, "other_bonds_since_the_reactants": "W67–O163 formed"}, {"state": "the saddle", "is": "a saddle", "energy_eV": -0.07, "lengths_Å": {"H164–C88": 1.6, "O163–H164": 1.13, "O163–W72": 2.27, "C88–W71": 2.25, "C88–W72": 2.78, "C88–W75": 2.19, "O89–W72": 2.14, "O89–W75": 2.4, "O89–W76": 2.16}, "angles_deg": {"O163–H164–C88": 151, "W71–C88–H164": 71, "W72–C88–H164": 61, "W75–C88–H164": 139}, "imaginary_wavenumber_per_cm": 924, "bonded_neighbours_Å": {"W71": "O149 2.08, O154 2.20, C88 2.25, 10 W at 2.76 to 3.30", "W72": "O162 2.07, O89 2.14, O163 2.27, 10 W at 2.71 to 3.35", "W75": "O136 2.08, O89 2.40, C88 2.19, 10 W at 2.64 to 3.35", "W76": "O89 2.16, 10 W at 2.61 to 3.21", "C88": "C87 1.51, O89 1.51, W75 2.19, W71 2.25", "O89": "C88 1.51, W72 2.14, W76 2.16, W75 2.40", "O163": "H165 0.98, H164 1.13, W72 2.27, W67 2.28", "H164": "O163 1.13"}, "bader_charges_e": {"W71": 0.77, "W72": 0.76, "W75": 0.65, "W76": 0.27, "C88": -0.32, "O89": -1.12, "O163": -1.19, "H164": 0.51}, "work_function_eV": 3.82, "dipole_e_Å": 1.01, "other_bonds_since_the_reactants": "W67–O163 formed"}, {"state": "the path's end", "is": "a minimum", "energy_eV": -1.25, "lengths_Å": {"H164–C88": 1.13, "O163–H164": 2.13, "O163–W72": 2.14, "C88–W71": 2.55, "C88–W72": 2.86, "C88–W75": 2.19, "O89–W72": 2.12, "O89–W75": 2.7, "O89–W76": 2.14}, "bonded_neighbours_Å": {"W71": "O149 2.07, O154 2.18, H164 2.08, C88 2.55, 10 W at 2.75 to 3.37", "W72": "O162 2.07, O89 2.12, O163 2.14, 10 W at 2.72 to 3.43", "W75": "O136 2.10, C88 2.19, 10 W at 2.63 to 3.43", "W76": "O89 2.14, 10 W at 2.64 to 3.21", "C88": "H164 1.13, O89 1.47, C87 1.51, W75 2.19, W71 2.55", "O89": "C88 1.47, W72 2.12, W76 2.14", "O163": "H165 0.97, W67 2.09, W72 2.14", "H164": "C88 1.13, W71 2.08"}, "bader_charges_e": {"W71": 0.69, "W72": 0.87, "W75": 0.57, "W76": 0.31, "C88": 0.07, "O89": -1.12, "O163": -1.17, "H164": -0.03}, "work_function_eV": 3.9, "dipole_e_Å": 0.94, "other_bonds_since_the_reactants": "W67–O163 and W71–H164 formed"}, {"state": "the surface after the step", "is": "a minimum", "lengths_Å": {"O163–W72": 2.1}, "bonded_neighbours_Å": {"W71": "O149 2.09, O154 2.17, O163 2.22, 10 W at 2.77 to 3.31", "W72": "O162 2.05, O163 2.10, 10 W at 2.65 to 3.17", "W75": "O136 2.02, 10 W at 2.63 to 3.19", "W76": "10 W at 2.60 to 3.16", "O163": "H165 0.97, W72 2.10, W71 2.22, W67 2.22"}, "bader_charges_e": {"W71": 0.73, "W72": 0.58, "W75": 0.34, "W76": 0.02, "O163": -1.24}, "work_function_eV": 3.9, "dipole_e_Å": 0.94, "other_bonds_since_the_reactants": "W67–O163 and W71–O163 formed"}, {"state": "the leaving gas", "is": "a molecule of C₄H₈O", "lengths_Å": {"H164–C88": 1.11}, "bonded_neighbours_Å": {"C88": "H164 1.11, O89 1.20, C87 1.50", "O89": "C88 1.20", "H164": "C88 1.11"}, "bader_charges_e": {"C88": 1.07, "O89": -1.17, "H164": 0.0}, "homo_lumo_gap_eV": {"r²SCAN+rVV10": 4.52}}], "vibrations_at_its_top": {"method": "r²SCAN+rVV10, harmonic, with imaginary wavenumbers written as negative", "moving_atoms": "C4H9O3", "zero_point_energy_less_the_reactants_eV": -0.01, "wavenumbers_per_cm": [3593, 3091, 3084, 3070, 3026, 3013, 2990, 2977, 1565, 1496, 1488, 1483, 1442, 1395, 1352, 1322, 1310, 1287, 1262, 1134, 1100, 1059, 1039, 891, 881, 846, 760, 726, 657, 630, 543, 515, 455, 450, 392, 369, 352, 327, 286, 270, 250, 222, 206, 177, 113, 68, 47, -929]}, "positions_Å": {"the saddle": "W67 -0.86 10.87 12.79; W71 2.00 9.20 12.86; W72 1.59 12.03 12.77; W75 4.50 10.35 12.73; W76 4.18 13.05 12.58; C85 3.31 10.46 18.31; C86 2.72 10.72 16.93; C87 3.59 10.11 15.82; C88 3.11 10.38 14.42; O89 3.24 11.86 14.12; H90 2.68 10.88 19.10; H91 3.40 9.39 18.49; H92 4.30 10.90 18.39; H93 2.62 11.80 16.76; H94 1.71 10.29 16.87; H95 4.62 10.47 15.93; H96 3.61 9.03 15.93; O163 0.56 11.10 14.56; H164 1.53 10.53 14.68; H165 0.39 11.83 15.19", "the surface after the step": "W67 -0.92 10.85 12.76; W71 1.88 9.24 12.86; W72 1.75 12.02 12.72; W75 4.45 10.42 12.69; W76 4.19 13.03 12.55; O163 0.84 10.74 14.12; H165 0.79 10.84 15.08"}}], "rates": {"about": "Rates are by transition-state theory, from each named method's energies on r²SCAN+rVV10's structures, with a value for each temperature. The spread is the range of the methods' logarithms. rev-vdW-DF2 and optB88-vdW are close kin, so their agreement shows little. Gases are ideal, with their translation, rigid rotation, symmetry number and spin. Calculated vibrations are r²SCAN+rVV10's harmonic ones, of the whole molecule and of the surface's light atoms that it engages. A small imaginary one counts as real, and any under 50 cm⁻¹ is raised to that. Every site is taken to cover 0.2 nm², to match the calculated one, to ignore its neighbours and to trap each molecule that strikes it while it's empty. Desorption follows from that by detailed balance. “At once” marks a constant over kT/h, about 10¹³ s⁻¹, where this theory fails and no spread is given. A reaction's rate is how fast an unreacted site is converted for good, if that were its only reaction. A layer's group that leaves as a molecule counts as lost only once it's in the gas. The rate includes the wait for a molecule, so it can't exceed the collisions, and methods that all reach that limit may still differ on the barrier. Tunnelling, other conformers and a weakly bound molecule's free gliding are left out, so the spread isn't the whole error. These are single steps on an ideal face, and not rates of growth.", "celsius": [150, 250, 350, 450], "gas_pressure_Pa": 10, "log10_collisions_with_a_site_per_second": [4.8, 4.7, 4.7, 4.7], "the_whole_molecule": {"vibrations": "calculated", "entropy_of_adsorption_J_per_mol_K_at_250_C_and_1_bar": -147, "desorption": {"log10_prefactor_per_second_at_250_C": 16.2, "arrhenius_activation_energy_eV_at_250_C": {"r²SCAN+rVV10": 0.43, "optB88-vdW": 0.34}, "log10_rate_constant_per_second": {"r²SCAN+rVV10": [11.1, 12.1, 12.7, 13.2], "rev-vdW-DF2": [12.9, "at once", "at once", "at once"], "optB88-vdW": [12.1, 12.9, "at once", "at once"], "spread": [1.8, null, null, null]}}, "log10_share_of_sites_taken_if_it_did_not_react": {"r²SCAN+rVV10": [-6.3, -7.3, -8.0, -8.5], "rev-vdW-DF2": [-8.1, -8.8, -9.2, -9.6], "optB88-vdW": [-7.4, -8.2, -8.8, -9.1], "spread": [1.8, 1.5, 1.2, 1.1]}}, "reactions": [{"equation": "C₄H₇O* + H₂O → C₄H₈O + OH*", "vibrations": "calculated", "over_its_transition_state_from_the_bound_molecule": {"log10_prefactor_per_second_at_250_C": 11.9, "arrhenius_activation_energy_eV_at_250_C": {"r²SCAN+rVV10": 0.34, "rev-vdW-DF2": 0.31, "optB88-vdW": 0.38}, "log10_rate_constant_per_second": {"r²SCAN+rVV10": [7.8, 8.6, 9.1, 9.5], "rev-vdW-DF2": [8.1, 8.9, 9.4, 9.7], "optB88-vdW": [7.4, 8.2, 8.8, 9.2], "spread": [0.7, 0.7, 0.6, 0.5]}}, "log10_reverse_rate_constant_per_second": {"r²SCAN+rVV10": [0.6, 3.0, 4.7, 5.9], "rev-vdW-DF2": [1.4, 3.7, 5.2, 6.4], "optB88-vdW": [0.7, 3.1, 4.8, 6.0], "spread": [0.8, 0.7, 0.5, 0.5]}, "desorption_of_its_by_product": {"log10_prefactor_per_second_at_250_C": 18.8, "arrhenius_activation_energy_eV_at_250_C": {"r²SCAN+rVV10": 1.98, "rev-vdW-DF2": 1.75, "optB88-vdW": 1.81}, "log10_rate_constant_per_second": {"r²SCAN+rVV10": [-4.8, -0.2, 2.8, 5.0], "rev-vdW-DF2": [-2.0, 2.0, 4.7, 6.6], "optB88-vdW": [-2.8, 1.4, 4.2, 6.2], "spread": [2.8, 2.2, 1.9, 1.6]}}, "log10_chance_that_a_colliding_molecule_reacts_before_it_leaves": {"r²SCAN+rVV10": [-8.6, -6.7, -5.5, -4.6], "rev-vdW-DF2": [-8.1, -6.3, -5.2, -4.7], "optB88-vdW": [-8.3, -6.5, -5.4, -4.8], "spread": [0.5, 0.4, 0.3, 0.2]}, "log10_rate_per_site_per_second": {"r²SCAN+rVV10": [-4.8, -2.0, -0.8, 0.1], "rev-vdW-DF2": [-3.4, -1.6, -0.5, -0.1], "optB88-vdW": [-3.6, -1.8, -0.7, -0.1], "spread": [1.4, 0.4, 0.3, 0.2]}}]}, "notes_on_the_results": {"doubts": ["The layer is crowded, in that its weakest molecule gains 1.5 eV less than a lone one in r²SCAN+rVV10. Any one molecule's loss can relieve that, so a fast loss may only thin the layer."]}, "run_times": ["r²SCAN+rVV10 relaxation, with the learned potential PET-MAD choosing the steps, 6 runs (152 to 165 atoms): 232 to 1,008 s each on 16 vCPUs (AMD EPYC, Intel Xeon).", "r²SCAN+rVV10 single point, with a search for lower electronic states, 9 runs (152 to 165 atoms): 914 to 4,295 s each on 16 vCPUs (AMD EPYC, Intel Xeon).", "r²SCAN+rVV10 relaxation of a molecule in the DFT code, with the learned potential PET-MAD choosing the steps, 2 runs (3 to 13 atoms): 14 to 64 s each on 8 vCPUs (AMD EPYC, Intel Xeon).", "r²SCAN+rVV10 single point of a molecule in the DFT code, with a search for lower electronic states, 2 runs (3 to 13 atoms): 15 to 79 s each on 8 vCPUs (AMD EPYC, Intel Xeon).", "search for the step's paths with the learned potential PET-MAD and D3(BJ) (165 atoms): 5,248 s on 32 vCPUs (AMD EPYC).", "r²SCAN+rVV10 search for saddles and their ends in the DFT code, with the learned potential PET-MAD choosing the steps (165 atoms): 3,577 s on 16 vCPUs (AMD EPYC).", "anneals by molecular dynamics, and relaxations with a learned potential, and not DFT (152 atoms): 59 s on one shared H100.", "rev-vdW-DF2 single point of a molecule in the DFT code, with a search for lower electronic states, 2 runs (3 to 13 atoms): 9 to 18 s each on 8 vCPUs (AMD EPYC).", "optB88-vdW single point of a molecule in the DFT code, with a search for lower electronic states, 2 runs (3 to 13 atoms): 16 to 21 s each on 8 vCPUs (AMD EPYC).", "RPBE single point of a molecule in the DFT code, with a search for lower electronic states, 2 runs (3 to 13 atoms): 6 to 10 s each on 8 vCPUs (AMD EPYC).", "rev-vdW-DF2 single point, with a search for lower electronic states (162 atoms): 2,133 s on 16 vCPUs (Intel Xeon).", "optB88-vdW single point, with a search for lower electronic states (162 atoms): 682 s on 16 vCPUs (AMD EPYC).", "RPBE single point, with a search for lower electronic states (162 atoms): 592 s on 16 vCPUs (AMD EPYC).", "rev-vdW-DF2 single points on 4 structures in the DFT code, with a search for lower electronic states (165 atoms): 2,323 s on 16 vCPUs (AMD EPYC).", "optB88-vdW single points on 4 structures in the DFT code, with a search for lower electronic states (165 atoms): 7,127 s on 16 vCPUs (Intel Xeon).", "RPBE single points on 4 structures in the DFT code, with a search for lower electronic states (165 atoms): 3,629 s on 16 vCPUs (AMD EPYC).", "r²SCAN+rVV10 force constants by finite differences in the DFT code, 9 runs (152 to 165 atoms): 1,330 to 5,512 s each on 16 vCPUs (AMD EPYC, Intel Xeon).", "r²SCAN+rVV10 force constants by finite differences in the DFT code, 2 runs (3 to 13 atoms): 57 to 360 s each on 8 vCPUs (AMD EPYC)."]}